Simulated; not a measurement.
{"property": "how strain changes a hop's barrier", "host": "bcc W", "formula": "W", "defect": "Mg on a site of W paired with a vacancy of W", "symbol": "Mg_W–v_W", "method": "Plane-wave PAW DFT, in a supercell of 128 sites with 4×4×4 k-points, Methfessel–Paxton smearing of 0.2 eV and the defect's own symmetry, at 0 K and without vibrations, dispersion or spin–orbit coupling. The starts are the lowest form and the highest saddle of the lowest path for long-range travel that a search with elastic bands had found in r²SCAN, without strain and with an older build. That path keeps the vacancy within 4.5 Å of the guest. PBEsol relaxed the atoms to 0.005 eV/Å without strain, and to 0.01 at each strain of the series. The saddle, to twice those forces, came from a minimum-mode search on 2×2×2 k-points that tested its curvature and order once but not its ends, and was mostly followed by relaxations across that mode and our own Newton steps along it. r²SCAN and RPBE each moved the atoms again, without strain. Each method has its own lattice and elastic constants, and its cutoff's middle is 390 eV in PBEsol, 450 eV in r²SCAN and 390 eV in RPBE. Each relaxed cell was searched for lower electronic states of that symmetry. A strained one starts from the unstrained structure and magnetic order, so another form may come lower under strain. Dipoles come from the stress less the perfect supercell's, averaged over the defect's own symmetry.", "known_error": "This kind missed its check against measurements. The main methods missed five measured migration volumes, all small and four of them in metals, by 93% of their mean size on average, and one in its sign. PBEsol came within 15% on average of ten activation volumes of diffusion in Cu, Ag, Au and Al, but those are mostly the vacancy's formation. Five interstitials' anisotropies at rest in bcc metals came within 4% on average, though four were measured only as one range. No compound or saddle's anisotropy was checked. The k-mesh suits the barrier and the migration volume, in which its error mostly cancels, but is coarse for each state's own relaxation volume and dipole. ", "definitions": "Strain and stress are positive in tension. The conventional cell's a lies along x and its b in the plane of x and y, and tensors are listed as xx, yy, zz, yz, xz and xy. The elastic dipole is minus the formation energy's slope in the strain, with the atoms' chemical potentials fixed. The relaxation volume is that energy's slope in the pressure, where 1 Å³ is 6.24 meV/GPa. It's the crystal's change of volume at a fixed number of sites. An atom's listed neighbours are only its nearest, and may leave out bonds that are over about a tenth longer. So these volumes and the series leave out the new site that a vacancy's atom may take elsewhere, which its formation volume and enthalpy would include. The barrier is the saddle's energy over the lowest form's, which needn't lie beside it, and leaves out the defect's formation. The migration dipole is the saddle's less the mean over the lowest form's orientations, and a positive migration volume means that pressure raises the barrier. Under biaxial strain the crystal is a film on the named plane with a free face, and under uniaxial stress a bar along the named direction with free sides, both by linear elasticity. Slopes are for the printed orientation under each equivalent plane or direction. The series takes at each sign the one that lowers the energy most, as if the defect could turn, and does so for the form and the saddle separately, so it gives the easiest copy of this hop, which needn't be enough for long-range travel. The barrier's slopes hold only while a strain splits the lowest form's orientations by less than kT.", "notes": [], "host_crystal": {"space_group": "Im-3m", "a_b_c_Å": {"PBEsol": [3.154, 3.154, 3.154], "r²SCAN": [3.169, 3.169, 3.169], "RPBE": [3.197, 3.197, 3.197]}, "volume_per_atom_Å3": {"PBEsol": 15.69, "r²SCAN": 15.91, "RPBE": 16.34}, "bulk_modulus_GPa": {"PBEsol": 322, "r²SCAN": 319, "RPBE": 293}, "elastic_constants_in_PBEsol_GPa": {"C11": 549, "C12": 209, "C44": 149}}, "lowest_form": {"structure_in_PBEsol": {"point_group_within_0.04_Å": "3m", "in_words": "One Mg has 10 W at 2.73 to 3.01 Å, and lies 0.22 Å from a site of W, which in the perfect crystal has 8 neighbours at a mean 2.73 Å. A site of W, which in the perfect crystal has 8 neighbours at a mean 2.73 Å, is empty, with 1 Mg at 2.51 Å and 7 W at 2.69 to 2.71 Å from its middle.", "nearest_atoms_Å": ["Mg -0.72 -0.72 0.72", "W 2.27 -0.84 -2.27", "W 2.27 2.27 0.84", "W -0.84 2.27 -2.27", "W 2.28 2.28 -2.28", "W 2.28 -0.85 0.85", "W -0.85 2.28 0.85", "W -0.85 -0.85 -2.28", "W -2.46 0.76 -0.76", "W 0.76 0.76 2.46", "W 0.76 -2.46 -0.76", "W -2.43 -2.43 -0.74", "W 0.74 -2.43 2.43", "W -2.43 0.74 2.43", "W -2.43 -2.43 2.43"]}, "Bader_charges_and_volumes_in_PBEsol": "Mg +1.52 e and 5.4 Å³", "elastic_dipole_eV": {"PBEsol": [-9.2, -9.2, -9.2, 2.1, 2.1, -2.1], "r²SCAN": [-9.1, -9.1, -9.1, 2.1, 2.1, -2.1], "RPBE": [-7.7, -7.7, -7.7, 2.0, 2.0, -2.0]}, "relaxation_volume_Å3": {"PBEsol": -4.6, "r²SCAN": -4.6, "RPBE": -4.2}}, "saddle": {"structure_in_PBEsol": {"point_group_within_0.04_Å": "m", "in_words": "One Mg has 7 W at 2.73 to 2.89 Å and 1 W at 3.05 Å, and lies 0.15 Å from a site of W, which in the perfect crystal has 8 neighbours at a mean 2.73 Å. A site of W, which in the perfect crystal has 8 neighbours at a mean 2.73 Å, is empty, with 1 W at 1.59 Å and 7 W at 2.66 to 2.76 Å from its middle. The host's other largest moves are W by 1.15 Å.", "nearest_atoms_Å": ["Mg -1.53 0.04 1.53", "W 0.61 0.88 -0.61", "W 3.06 1.52 -3.06", "W 3.07 -1.57 0.03", "W -0.03 -1.57 -3.07", "W 3.10 -1.60 -3.10", "W -0.02 -1.67 0.02", "W -3.23 1.57 0.01", "W -0.01 1.57 3.23", "W 3.13 1.56 0.06", "W -0.06 1.56 -3.13", "W -3.20 1.55 3.20", "W -3.23 -1.63 0.03", "W -0.03 -1.63 3.23", "W -3.21 -1.62 3.21", "W -1.61 3.08 1.61"]}, "Bader_charges_and_volumes_in_PBEsol": "Mg +1.53 e and 5.2 Å³", "elastic_dipole_eV": {"PBEsol": [-7.7, -8.4, -7.7, -1.9, 4.0, 1.9], "r²SCAN": [-7.2, -7.5, -7.2, -1.8, 4.0, 1.8], "RPBE": [-5.9, -6.5, -5.9, -1.8, 3.9, 1.8]}, "relaxation_volume_Å3": {"PBEsol": -3.9, "r²SCAN": -3.7, "RPBE": -3.3}}, "hop": {"largest_moves_between_its_ends": "W by (-1.5, 1.6, 1.5) Å", "barrier_eV": {"PBEsol": 1.77, "r²SCAN": 1.93, "RPBE": 1.71}, "migration_dipole_eV": {"PBEsol": [1.5, 0.9, 1.5, -1.9, 4.0, 1.9], "r²SCAN": [1.9, 1.5, 1.9, -1.8, 4.0, 1.8], "RPBE": [1.7, 1.2, 1.7, -1.8, 3.9, 1.8]}, "migration_volume_Å3": {"PBEsol": 0.6, "r²SCAN": 0.9, "RPBE": 0.8}, "slopes_of_the_barrier": {"meV_per_%_of_biaxial_strain": {"(1 1 0), (0 1 -1)": {"PBEsol": 18, "r²SCAN": 11, "RPBE": 12}, "(1 -1 0), (0 1 1)": {"PBEsol": -53, "r²SCAN": -55, "RPBE": -52}, "(1 0 -1)": {"PBEsol": -84, "r²SCAN": -92, "RPBE": -85}, "(1 0 1)": {"PBEsol": 62, "r²SCAN": 53, "RPBE": 55}}, "meV_per_%_of_strain_under_uniaxial_stress": {"[1 0 0], [0 0 1]": {"PBEsol": -9, "r²SCAN": -10, "RPBE": -9}, "[0 1 0]": {"PBEsol": 0, "r²SCAN": -5, "RPBE": -2}}}, "classical_rates_with_an_assumed_prefactor_of_1e13_per_s": {"at_400_°C": {"log10_of_hops_per_s": {"PBEsol": -0.3, "r²SCAN": -1.4, "RPBE": 0.2}, "factor_at_1_GPa_of_pressure": {"PBEsol": 0.93, "r²SCAN": 0.91, "RPBE": 0.91}, "range_of_the_methods_in_decades": 1.7}}}, "agreement_of_the_methods": "Each of the defect's volumes and slopes has 3 methods. Of the 8 that aren't close to zero, they agree on every sign, and their range is a median 12% of the largest size.", "series_in_PBEsol": {"hydrostatic_pressure": {"volume_change_%": [-1.5, 0.0, 1.5], "pressure_GPa": [5.0, 0.0, -4.67], "lowest_form": {"mean_distance_from_Mg_to_its_10_nearest_W_Å": [2.843, 2.862, 2.881], "mean_distance_from_an_empty_site_of_W_to_its_neighbours_Å": [2.659, 2.676, 2.694]}, "saddle": {"mean_distance_from_Mg_to_its_8_nearest_W_Å": [2.805, 2.823, 2.841], "mean_distance_from_an_empty_site_of_W_to_its_neighbours_Å": [2.556, 2.572, 2.588]}, "barrier_eV": [1.793, 1.774, 1.754]}, "biaxial_strain_on_(1 1 0)_unless_another_is_named": {"strain_%": [-2.0, -1.0, 0.0, 1.0, 2.0], "stress_GPa": [-12.59, -5.97, 0.0, 5.35, 10.14], "volume_change_per_unit_strain": 1.17, "lowest_form": {"plane": ["(1 -1 0)", "(1 -1 0)", null, "(1 1 0)", "(1 1 0)"], "mean_distance_from_Mg_to_its_10_nearest_W_Å": [2.838, 2.85, 2.862, 2.879, 2.896], "mean_distance_from_an_empty_site_of_W_to_its_neighbours_Å": [2.647, 2.662, 2.676, 2.689, 2.701]}, "saddle": {"plane": ["(1 0 1)", "(1 0 1)", null, "(1 0 -1)", "(1 0 -1)"], "mean_distance_from_Mg_to_its_8_nearest_W_Å": [2.797, 2.81, 2.823, 2.842, 2.861], "mean_distance_from_an_empty_site_of_W_to_its_neighbours_Å": [2.54, 2.557, 2.572, 2.585, 2.598]}, "barrier_eV": [1.706, 1.745, 1.774, 1.729, 1.692]}, "uniaxial_stress_along_[1 0 0]_unless_another_is_named": {"strain_%": [-1.0, 0.0, 1.0], "stress_GPa": [-4.45, 0.0, 4.21], "volume_change_per_unit_strain": 0.45, "lowest_form": {"mean_distance_from_Mg_to_its_10_nearest_W_Å": [2.856, 2.862, 2.867], "mean_distance_from_an_empty_site_of_W_to_its_neighbours_Å": [2.671, 2.676, 2.682]}, "saddle": {"direction": ["[0 1 0]", null, "[1 0 0]"], "mean_distance_from_Mg_to_its_8_nearest_W_Å": [2.814, 2.823, 2.827], "mean_distance_from_an_empty_site_of_W_to_its_neighbours_Å": [2.567, 2.572, 2.576]}, "barrier_eV": [1.768, 1.774, 1.759]}}, "run_times": ["PBEsol relaxation and search for lower states of the perfect supercell, in the DFT code (128 atoms): 61 s on 32 vCPUs (AMD EPYC).", "PBEsol relaxation and search for lower states, in the DFT code (127 atoms): 726 s on 32 vCPUs (AMD EPYC 9755).", "PBEsol relaxations and searches for lower states under strain of the perfect supercell, in the DFT code, 7 runs (128 atoms): 158 to 885 s each on 32 vCPUs (AMD EPYC, Intel Xeon).", "PBEsol relaxations and searches for lower states under strain, in the DFT code, 3 runs (127 atoms): 1,717 to 2,697 s each on 32 vCPUs (AMD EPYC, AMD EPYC 9755).", "PBEsol saddle search, in the DFT code (127 atoms): 1,214 s on 32 vCPUs (AMD EPYC 9755).", "PBEsol saddle search and search for lower states, in the DFT code (127 atoms): 685 s on 32 vCPUs (AMD EPYC).", "PBEsol saddle searches and searches for lower states under strain, in the DFT code, 3 runs (127 atoms): 1,855 to 12,440 s each on 32 vCPUs (Intel Xeon).", "PBEsol saddle searches and searches for lower states under strain, in the DFT code, in which at least one calculation stopped for want of memory (127 atoms): 1,549 s on 32 vCPUs (AMD EPYC).", "r²SCAN relaxation and search for lower states of the perfect supercell, in the DFT code (128 atoms): 78 s on 32 vCPUs (AMD EPYC).", "r²SCAN relaxation and search for lower states, in the DFT code (127 atoms): 1,459 s on 32 vCPUs (Intel Xeon).", "r²SCAN saddle search and search for lower states, in the DFT code (127 atoms): 10,608 s on 32 vCPUs (Intel Xeon).", "RPBE relaxation and search for lower states of the perfect supercell, in the DFT code (128 atoms): 65 s on 32 vCPUs (AMD EPYC).", "RPBE relaxation and search for lower states, in the DFT code (127 atoms): 738 s on 32 vCPUs (Intel Xeon).", "RPBE saddle search and search for lower states, in the DFT code (127 atoms): 1,249 s on 32 vCPUs (Intel Xeon)."]}